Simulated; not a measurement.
{"subject": "Segregation of Cu in place of Co to the Σ11 (113)[1-10] symmetric tilt boundary of CoSi2 (fluorite)", "series": ["Guests in place of Co at the Σ11 (113)[1-10] symmetric tilt boundary of CoSi2 (fluorite), in which the guest changes", "Cu in place of Co at the grain boundaries of CoSi2 (fluorite), in which the boundary changes"], "method": "Plane-wave PAW r²SCAN, at a cutoff of 510 eV, with no spin–orbit coupling, zero-point energy or entropy. The periodic cell has 180 sites and one guest for every 0.94 nm² of the boundary, 8.4 Å from its images. Its size is fixed, and its second boundary, whose atoms are held, is 12.1 Å away. The learned potential PET-MAD proposed forms at the boundary from 65 starts. r²SCAN relaxed 10 of those forms, mostly the likeliest to be lowest. The perfect crystal, in a cell of 96 sites, was searched likewise. Throughout, the perfect crystal included, the guest replaces one Co atom. It may prefer another sort of site, which isn't compared here. A guest beside a vacancy wasn't tried, and a large one may lie lower there. Relaxations ran to 0.015 eV/Å, looser than the program's default, on 4 k-points with a Gaussian smearing of 0.25 eV. Each energy is a single point on 25 k-points, at a smearing of 0.15 eV, with a search for lower electronic states, extrapolated to no smearing. In those the program solves a few k-points and interpolates to the rest, which isn't its default, and the search's trials take a coarser mesh. The other cells' meshes are about as dense. The other methods are such single points on r²SCAN's lowest structures, scaled to their own volume of CoSi2: PBEsol (390 eV, lengths × 0.9993) and RPBE (390 eV, lengths × 1.0144). Neighbours are an element's atoms up to 1.25 times as far as its nearest. A Bader charge is left out where the program warned that the basins are ill-defined. A segregation energy is a form's energy less that of the guest's lowest form in the perfect crystal, so a negative one means that the boundary binds it. Whether the guest would dissolve or precipitate isn't tested.", "known_errors": "In our tests on 6 cases in conducting compounds, twice the area moved the lowest segregation energy by 0.03 eV on average (3% of the mean size, and at most 0.05 eV), and the change in the work of separation by 0.02 eV on average (2% of the mean size, and at most 0.03 eV). Harder searches on other potentials found a form over 0.05 eV lower, in the bulk or at the boundary, in 1 of 20 random cases, and on the faces in 1 of 20. The wider cells were of NiAl, RuAl and TiN, the searches were in those, ZrN and TaN, and neither had a silicide or an antisite. ", "lab_check": "Too few measurements could be compared to pass or fail our segregation energies in conducting compounds. Against the only one, a loosely measured free energy in NiAl, r²SCAN bound the guest too strongly, by 438% of the measured size.", "clean_boundary": {"method": "r²SCAN", "crystal": "fluorite", "sigma": 11, "disorientation_deg": 50.48, "energy_J_m2": 1.024, "excess_volume_A": 0.06, "work_of_separation_J_m2": 3.26, "roomiest_hole_radius_A": 2.29, "roomiest_hole_radius_in_the_bulk_A": 2.3, "repeat_in_coincidence_cells": 2, "found_by": "A search of 2,272 trials on interatomic potentials, ranked by the learned PET-MAD, varied the grains' slide, the boundary's number of atoms and its repeat, at the crystal's composition. r²SCAN relaxed the lowest candidates, and this is the lowest of those that ended soundly, or the simplest that ties with it."}, "in_the_perfect_crystal": [{"form": "in place of Co", "r²SCAN": {"site_without_the_guest": {"neighbours": "8 Si at a mean 2.30 Å", "Voronoi_volume_A3": 10.6}, "guest_to_neighbours_A": {"Si": [2.37, 2.37, 2.37, 2.37, 2.37, 2.37, 2.38, 2.38]}, "guest_Voronoi_volume_A3": 11.6, "largest_move_of_the_host_A": 0.08, "guest_Bader_charge_e": -0.86}}], "at_the_boundary": [{"form": "in place of Co, 1.3 Å from the plane", "such_places_per_nm2": 2.13, "r²SCAN": {"site_without_the_guest": {"neighbours": "7 Si at a mean 2.35 Å and 5 Co at a mean 2.65 Å", "Voronoi_volume_A3": 10.9}, "guest_to_neighbours_A": {"Si": [2.34, 2.41, 2.43, 2.43, 2.43, 2.5, 2.6], "Co": [2.65, 2.68, 2.68, 2.69, 2.76]}, "guest_Voronoi_volume_A3": 12.2, "largest_move_of_the_host_A": 0.23, "segregation_energy_eV": -0.01}}, {"form": "in place of Co, on the plane", "such_places_per_nm2": 2.13, "r²SCAN": {"site_without_the_guest": {"neighbours": "9 Si at a mean 2.47 Å and 1 Co at a mean 2.73 Å", "Voronoi_volume_A3": 12.2}, "guest_to_neighbours_A": {"Si": [2.43, 2.48, 2.52, 2.55, 2.56, 2.6, 2.65, 2.65, 2.69], "Co": [2.64]}, "guest_Voronoi_volume_A3": 13.7, "largest_move_of_the_host_A": 0.15, "segregation_energy_eV": 0.06}}, {"form": "in place of Co, 3.6 Å from the plane", "such_places_per_nm2": 2.13, "r²SCAN": {"site_without_the_guest": {"neighbours": "8 Si at a mean 2.33 Å and 1 Co at a mean 2.54 Å", "Voronoi_volume_A3": 10.6}, "guest_to_neighbours_A": {"Si": [2.36, 2.38, 2.39, 2.42, 2.43, 2.43, 2.51, 2.53], "Co": [2.47]}, "guest_Voronoi_volume_A3": 12.0, "largest_move_of_the_host_A": 0.17, "guest_Bader_charge_e": -0.6, "segregation_energy_eV": 0.1}}, {"form": "in place of Co, on the plane (the roomiest site)", "such_places_per_nm2": 2.13, "r²SCAN": {"site_without_the_guest": {"neighbours": "9 Si at a mean 2.48 Å and 1 Co at a mean 2.73 Å", "Voronoi_volume_A3": 12.2}, "guest_to_neighbours_A": {"Si": [2.48, 2.48, 2.51, 2.54, 2.54, 2.56, 2.62, 2.71, 2.71], "Co": [2.66]}, "guest_Voronoi_volume_A3": 13.6, "largest_move_of_the_host_A": 0.16, "segregation_energy_eV": 0.15}}, {"form": "in place of Co, 3.5 Å from the plane", "such_places_per_nm2": 2.13, "r²SCAN": {"site_without_the_guest": {"neighbours": "8 Si at a mean 2.31 Å", "Voronoi_volume_A3": 10.8}, "guest_to_neighbours_A": {"Si": [2.37, 2.37, 2.38, 2.39, 2.39, 2.41, 2.41, 2.46]}, "guest_Voronoi_volume_A3": 12.0, "largest_move_of_the_host_A": 0.12, "guest_Bader_charge_e": -0.72, "segregation_energy_eV": 0.23}}, {"form": "in place of Co, 3.5 Å from the plane", "such_places_per_nm2": 2.13, "r²SCAN": {"site_without_the_guest": {"neighbours": "8 Si at a mean 2.31 Å", "Voronoi_volume_A3": 10.7}, "guest_to_neighbours_A": {"Si": [2.34, 2.37, 2.39, 2.39, 2.4, 2.4, 2.41, 2.43]}, "guest_Voronoi_volume_A3": 11.9, "largest_move_of_the_host_A": 0.11, "guest_Bader_charge_e": -0.75, "segregation_energy_eV": 0.24}}, {"form": "in place of Co, 2.1 Å from the plane (the tightest site)", "such_places_per_nm2": 2.13, "r²SCAN": {"site_without_the_guest": {"neighbours": "8 Si at a mean 2.30 Å and 1 Co at a mean 2.62 Å", "Voronoi_volume_A3": 10.3}, "guest_to_neighbours_A": {"Si": [2.27, 2.31, 2.39, 2.4, 2.4, 2.42, 2.43, 2.43], "Co": [2.56]}, "guest_Voronoi_volume_A3": 11.3, "largest_move_of_the_host_A": 0.16, "segregation_energy_eV": 0.66}}], "lowest_form": {"segregation_energy_eV": {"r²SCAN": -0.01, "PBEsol": -0.04, "RPBE": -0.08}, "agreement": "In RPBE the boundary binds the guest. In r²SCAN and PBEsol the value is within 0.05 eV of zero. They span 0.07 eV, or 88% of the largest."}, "cohesion": {"method": "The cell is parted at the weakest cut that was found for the clean boundary (others may be as weak) by 13 Å of vacuum, with a dipole correction, and relaxed. The change in the work of separation is the guest's energy on the faces less that in its lowest form at the boundary (Rice and Wang's measure), so a positive one strengthens it and a negative one embrittles it. This is ideal brittle parting, with no plasticity, and it matters only as far as the guest gathers there. r²SCAN relaxed 4 of the potential's forms on the faces.", "lab_check": "Too few measurements could be compared to pass or fail our changes to cohesion in conducting compounds. r²SCAN had the right sign for 0 of 2 guests that mechanical tests find to strengthen NiAl's boundaries, or for 2 of 2 with the guest left where the cut finds it. No other compound was checked.", "doubts": ["Some of these results are doubtful; see the notes after them."], "with_the_guest_in_its_lowest_form_on_or_just_under_either_face": {"form": "in place of Co, 0.3 Å beneath the outermost plane of a face that ends in Co and Si", "r²SCAN": {"site_without_the_guest": {"neighbours": "5 Si at a mean 2.28 Å"}, "guest_to_neighbours_A": {"Si": [2.37, 2.38, 2.39, 2.4, 2.4]}, "largest_move_of_the_host_A": 0.23, "guest_Bader_charge_e": -0.27, "change_in_work_function_eV": -0.01, "segregation_energy_eV": -1.01}, "change_in_work_of_separation_eV_per_guest": {"r²SCAN": -0.99, "PBEsol": -0.99, "RPBE": -0.92}, "at_this_coverage": {"r²SCAN": {"J_m2": -0.17, "percent_of_the_clean_work": -5.2}}, "agreement": "The methods agree on the sign. In r²SCAN, PBEsol and RPBE it lowers the work of separation of the boundary. They span 0.07 eV, or 7% of the largest."}, "with_the_guest_left_where_that_cut_finds_it": {"form": "0.8 Å beneath the outermost plane of a face that ends in Co and Si, though open to the vacuum, with one Co site left empty on the other face", "r²SCAN": {"site_without_the_guest": {"neighbours": "6 Si at a mean 2.34 Å and 4 Co at a mean 2.59 Å"}, "guest_to_neighbours_A": {"Si": [2.44, 2.45, 2.5, 2.53, 2.58, 2.62], "Co": [2.59, 2.63, 2.63, 2.85]}, "largest_move_of_the_host_A": 0.45, "guest_Bader_charge_e": 0.11, "change_in_work_function_eV": -0.05, "segregation_energy_eV": -0.57}, "change_in_work_of_separation_eV_per_guest": {"r²SCAN": -0.56, "PBEsol": -0.58, "RPBE": -0.57}, "at_this_coverage": {"r²SCAN": {"J_m2": -0.1, "percent_of_the_clean_work": -2.9}}, "agreement": "The methods agree on the sign. In r²SCAN, PBEsol and RPBE it lowers the work of this parting, which isn't the easiest. They span 0.02 eV, or 3% of the largest."}, "notes_on_the_results": {"doubts": ["In r²SCAN, on the faces, the cell without the guest is magnetic, which may be an artefact.", "So its faces are metastable, and the value of a guest that disturbs them is unsure by up to about 0.6 eV."]}}, "structure": {"about": "The lowest form at the boundary, relaxed in r²SCAN, in Å, from the guest outwards. The boundary is normal to z.", "cell": [[9.397, 6.233, 0.0], [-5.638, 6.233, 0.0], [0.0, 0.0, 24.167]], "atoms": "Cu 0.00 0.00 0.00; Si 0.00 2.28 -0.51; Si -1.97 -0.80 1.15; Si 1.97 0.55 -1.31; Si 1.98 -0.84 1.14; Si -1.95 0.58 -1.33; Si 0.02 -2.50 -0.05; Si 0.02 -1.20 -2.31; Co 1.87 1.53 1.08; Co -1.85 1.63 1.05; Co 0.01 1.11 -2.44; Co -1.85 -1.69 -0.99; Co 1.88 -1.76 -0.99; Si 0.01 2.05 2.58; Si 0.00 -2.51 2.21; Si -1.87 0.46 3.39; Si 1.89 0.42 3.39; Co -1.87 -1.83 3.17; Co 1.89 -1.89 3.15; Si 1.90 3.75 -0.02; Si -3.74 2.11 -0.38; Si 3.78 2.11 -0.38; Si -3.75 -2.33 -0.04; Si -1.90 -3.97 -0.49; Si 3.78 -2.34 -0.03; Si -1.86 1.69 -3.72; Si 1.88 1.69 -3.73; Si -3.76 -1.14 -2.25; Si 0.02 3.38 -3.02; Si 3.78 -1.14 -2.25; Si 0.01 0.01 -4.54; Si -1.87 -2.84 -3.04; Si 1.89 -2.85 -3.04; Si 0.02 -1.28 4.39; Co 0.04 4.54 -0.97; Co -3.77 1.16 -2.48; Co 3.78 1.15 -2.48; Si 1.88 3.66 2.24; Co 0.01 1.00 4.58; Si -1.86 3.72 2.22; Co -0.06 -4.65 1.07; Co 0.01 -2.30 -4.26; Si -3.76 2.02 2.50; Si 3.78 2.01 2.50; Si -3.74 -2.50 2.21; Si -1.87 -4.15 2.59; Co 0.02 4.40 3.15; Si -5.55 0.56 -1.29; Si 5.58 0.59 -1.30; Si 1.90 5.06 -2.31; Si 0.00 -4.54 -3.74; Si -3.75 0.02 -4.54; Si 3.76 3.39 -3.03; Si 3.77 0.02 -4.54; Si -3.77 -1.27 4.39; Si 3.77 -1.28 4.39; Si -5.77 -0.80 1.14; Si 5.79 -0.77 1.14; Co -1.87 -5.09 -2.47; Co -3.76 1.01 4.56; Si -1.88 -1.71 -5.43; Co 3.77 1.00 4.56; Co -5.66 -1.75 -0.97; Si 1.90 -1.72 -5.44; Co -1.87 0.60 -5.72; Co 5.72 1.64 1.04; Co 1.89 0.59 -5.72; Co -3.75 -2.27 -4.22; Co 1.89 3.93 -4.25; Si 0.01 3.25 5.15; Co 3.77 -2.28 -4.22; Si -1.87 -2.98 5.16; Si 1.89 -2.98 5.17; Si -1.88 1.57 5.83; Si 1.89 1.56 5.85; Si -5.63 0.43 3.39; Si 5.65 0.45 3.40; Si 0.01 -0.12 6.66; Co -5.63 -1.88 3.13; Co 0.01 -2.42 6.37; Si 1.90 4.96 4.39; Si 5.66 1.70 -3.74; Si 0.01 1.15 -6.93; Si 0.01 4.52 -5.43; Si -1.87 2.85 -6.24; Si 0.02 -3.39 -6.26; Si 1.89 2.84 -6.26; Si 3.77 3.25 5.16; Co -1.87 -5.23 4.58; Si 0.01 -4.68 5.85; Co -7.50 -0.01 -0.21; Si -3.76 -0.11 6.65; Si 3.76 -0.11 6.65; Co 1.89 3.81 6.36; Co -3.75 -2.42 6.36; Co 3.77 -2.42 6.36; Si -1.87 -6.22 -4.55; Si -1.88 -0.55 -7.69; Si 1.90 -0.55 -7.71; Si -3.75 1.16 -6.93; Si 3.77 1.16 -6.93; Si -1.87 -1.84 7.53; Si 1.89 -1.85 7.55; Si -5.63 -1.72 -5.43; Si -3.76 -3.38 -6.24; Co -5.63 0.58 -5.74; Co 5.65 0.59 -5.72; Co -1.87 0.47 7.83; Co 1.89 0.45 7.87; Co -1.87 -2.83 -7.50; Co 0.01 3.41 -7.50; Si 5.64 1.57 5.83; Co 1.90 -2.83 -7.53; Si 0.01 4.39 7.54; Si -1.87 -5.08 -6.94; Co 0.00 0.01 -8.93; Si -1.86 2.71 8.35; Si 1.88 2.70 8.35; Si 0.01 -2.27 -8.69; Si 0.00 -3.53 8.36; Co 3.77 3.40 -7.53; Si 0.00 1.02 9.06; Si 1.89 6.12 6.66; Si 5.64 -0.55 -7.69; Si -5.62 -0.55 -7.71; Si -5.63 -1.85 7.55; Co 5.65 0.47 7.83; Co -5.63 0.45 7.87; Co -3.74 0.07 -8.95; Co 3.77 0.07 -8.95; Si -3.75 -2.24 -8.70; Si 3.77 -2.24 -8.70; Si 1.89 3.96 -8.69; Si 0.02 2.35 -9.49; Si -3.74 -3.52 8.35; Si -3.74 1.02 9.06; Si 3.78 1.02 9.06; Si -1.88 -0.65 9.78; Si 1.89 -0.69 9.84; Si -1.86 0.75 -9.85; Si 1.87 0.68 -9.88; Co 0.01 3.27 9.61; Co -1.87 -2.97 9.61; Co 1.89 -2.98 9.61; Si -1.86 -3.88 -9.49; Si 3.76 2.40 -9.60; Si -3.76 2.40 -9.60; Si -1.87 -5.22 9.06; Co 3.77 3.25 9.61; Si -0.12 -1.04 -10.94; Co -1.88 -6.23 -8.93; Si 0.08 -2.41 10.78; Co -0.02 -0.13 11.10; Si 5.64 -0.65 9.78; Si -5.62 -0.69 9.84; Si 5.66 0.75 -9.85; Si -5.64 0.68 -9.88; Co -1.81 2.85 -11.01; Co 1.82 2.79 -11.06; Si -3.62 -1.01 -10.95; Co -0.06 -3.44 -11.06; Si 1.96 3.82 10.78; Si 3.69 -2.39 10.80; Si 3.90 -1.01 -10.95; Si -3.83 -2.39 10.80; Co -3.72 -0.08 11.11; Co 3.79 -0.08 11.11; Si 0.03 2.15 11.59; Co -3.69 -3.38 -11.01; Co -1.87 -1.81 11.87; Si 1.88 0.49 12.06; Si -1.87 0.65 12.05; Si 1.76 5.19 -10.94; Si -1.85 -4.08 11.59; Si 3.76 2.29 11.71; Si -3.76 2.29 11.71; Co 0.01 4.42 11.87; Co 1.86 6.10 11.10; Si -5.63 0.49 12.06; Si 5.65 0.65 12.05"}, "run_times": ["relaxations with the learned potential PET-MAD, which propose the guest's sites, 3 runs (96 to 180 atoms): 64 to 429 s each on 16 vCPUs (AMD EPYC).", "r²SCAN relaxation, 14 runs (96 to 180 atoms): 69 to 360 s each on 8 vCPUs (AMD EPYC).", "r²SCAN single point, with a search for lower electronic states, in the DFT code, 2 runs (96 atoms): 477 to 494 s each on 8 vCPUs (AMD EPYC).", "PBEsol stresses of the perfect crystal, for its lattice, in the DFT code (3 atoms): 6 s on 16 vCPUs (AMD EPYC).", "PBEsol single point, with a search for lower electronic states, in the DFT code, 2 runs (96 atoms): 176 to 219 s each on 8 vCPUs (AMD EPYC).", "RPBE stresses of the perfect crystal, for its lattice, in the DFT code (3 atoms): 6 s on 16 vCPUs (AMD EPYC).", "RPBE single point, with a search for lower electronic states, in the DFT code, 2 runs (96 atoms): 163 to 227 s each on 8 vCPUs (AMD EPYC).", "r²SCAN single point, with a search for lower electronic states, in the DFT code, 12 runs (180 atoms): 58 to 111 s each on one H200.", "r²SCAN single point, with a search for lower electronic states, in the DFT code (180 atoms): 111 s on one H100.", "PBEsol single point, with a search for lower electronic states, in the DFT code, 4 runs (180 atoms): 21 to 32 s each on one H200.", "RPBE single point, with a search for lower electronic states, in the DFT code, 4 runs (180 atoms): 23 to 36 s each on one H200.", "r²SCAN relaxation, 3 runs (180 atoms): 28 s each on one H100.", "r²SCAN relaxation, 4 runs (180 atoms): 16 to 25 s each on one H200.", "r²SCAN relaxation (180 atoms): 1,467 s on 16 vCPUs (Intel Xeon).", "PBEsol single point, with a search for lower electronic states, in the DFT code (180 atoms): 37 s on one H100.", "RPBE single point, with a search for lower electronic states, in the DFT code (180 atoms): 41 s on one H100."]}